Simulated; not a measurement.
{"step": "Al(N(CH3)2)3* + Ti(CH3)Cl3* → Al(N(CH3)2)3Cl* + Ti(CH3)Cl2*", "face": "γ-TiAl(110)", "about": "Part of a network of reactions for the thermal atomic layer deposition of TiAl on itself. The slab was cut from the crystal at rev-vdW-DF2's lattice (a = 2.808, c = 4.064 Å), and is 8.4 Å thick, with its lowest 57% of atoms held and Al outermost. Its indices are those of the usual four-atom cell, whose a is √2 times that one. In rev-vdW-DF2 it had the lowest surface energy, by only 1 to 3%, of 8 endings of 5 low-index faces that aren't polar, each in its smallest cell, at chemical potentials midway between those of the film's equilibria with its two neighbouring solids. In rev-vdW-DF2's tests of this slab with Cl, CO and an adatom, a finer k-mesh than the energies' moved an energy of adsorption by up to 0.02 eV (1.3%), a wider cell (where the site was the same) by 0.02 eV (1.4%), and more held layers by 0.09 eV (6.0%), where the percentages are of those energies' mean size. The film is taken to be this form of the crystal, though it may grow in another, or be amorphous. The clean slab has no moment in rev-vdW-DF2, but r²SCAN+rVV10 has a magnetic state that is 5 meV an atom lower, which isn't used.", "method": "Plane-wave PAW DFT in our DFT code. rev-vdW-DF2 made the structures and vibrations, from starts that learned potentials proposed, and r²SCAN+rVV10, optB88-vdW and RPBE are single points on those structures. optB88-vdW is close kin to rev-vdW-DF2, so their agreement shows little, and RPBE has no dispersion, so it binds large fragments too weakly. A star marks what is adsorbed. Each fragment is alone in its cell on a clean face, where a film that grows is crowded and rough. Energies are electronic, with no zero-point energy unless they say so. The slab is Al64Ti48, with its lowest 64 atoms held, in a cell of 1.83 nm² by 27.5 Å, with a dipole correction. Its k-mesh is 2×2 shifted for structures and 2×2 shifted for energies, which are extrapolated from a Gaussian smearing of 0.2 eV. Each energy had a search for lower electronic states. rev-vdW-DF2's also tested for a magnet, and the other methods have spin only where it found one. Wavenumbers are with the slab held still, so by the reduced mass the stretch of a bond to one of its atoms is too low, by up to about half where that atom is much the lighter. Reactants and products are each at their lowest found, and apart, from runs that aren't among those timed here. For a metal complex that any cycle doses, a whole silane, H2, O2, O3 and N2O, that is only among the forms in which it lands from the gas. Atoms count as bonded within 1.22 times the sum of their covalent radii plus 0.1 Å, and hollows of different stacking aren't told apart.", "search": "The learned potential PET-MAD began 18 scans and 40 guesses with the bonds half made, and refined the lowest, which it also tried at 24 other places. Another learned potential climbed from 32 copies of the lowest tops. DFT tried 4 of the lowest paths, and a lower one may exist. Moves between sites and conformers are taken to be faster than the step. One calculator jumped between all these structures, which is the likely cause of any warning on its trajectory's energy.", "known_errors": ["Against 15 barriers of small molecules on Ru, Rh, Ir and NiAl, derived from measurements (three are those of functionals that match molecular beams, one of them RPBE), the mean absolute error was 0.41 eV (46% of the mean size) in rev-vdW-DF2, 0.50 (55%) in r²SCAN+rVV10, 0.35 (39%) in optB88-vdW and 0.16 (18%) in RPBE. On average rev-vdW-DF2 put the 7 from the gas 0.56 eV (77%) too low, the 5 splittings on the surface 0.29 eV (31%) too low and the 3 recombinations 0.28 eV (22%) too high. In rev-vdW-DF2, 29 differences between them of over 0.2 eV (0.87 on average) were 58% off, and 86% had the right sign. So rev-vdW-DF2 missed our pass mark (0.2 eV and 25%, with differences under 50% off and 85% right in sign). RPBE met it. Trends between faces are barely tested. No measured case had a halogen, a precursor or a large ligand, or was on Mo or a silicide.", "In all 26 whole reactions that were checked against tabulated enthalpies (of metal halides, carbonyls and RuO₄), all four methods put the way from the gaseous precursor to the film too far uphill, by a mean 1.6 to 1.9 eV a molecule (47% to 57% of the mean size). Their spread doesn't show this error, and how it's shared among the steps is unknown.", "A random 162 steps were searched again on PET-MAD alone, about three times as hard and from another seed. In rev-vdW-DF2 its top was over 0.1 eV lower (about 14% of a typical barrier) in 24, and that much higher in 11. Only 10 of the lower ones were converged saddles that lead to the products, and those were at most 0.5 eV lower.", "As a test of the program alone, VASP made r²SCAN+rVV10 single points on the same structures for 1099 steps of smaller fragments without spin. Its barriers differed from our DFT code's by a mean 0.004 eV (0.6% of their mean size), and by at most 0.03."], "outcome": "The top is a saddle that was converged on DFT's forces, with a negative curvature along its mode. DFT relaxations from its two sides gave the structures before and after it. Those could stop at 0.05 eV/Å, so either may be a shelf and no true minimum.", "top_above_the_reactants_eV": {"rev-vdW-DF2": 1.17, "r²SCAN+rVV10": 1.28, "optB88-vdW": 1.08, "RPBE": 1.2, "range": "0.20 eV, 17% of their mean size (0.20 eV without RPBE)"}, "reaction_energy_eV": {"rev-vdW-DF2": 0.36, "r²SCAN+rVV10": 0.42, "optB88-vdW": 0.28, "RPBE": 0.38, "range": "0.14 eV, 39% of their mean size (0.14 eV without RPBE)", "signs": "agree"}, "rates": {"about": "By transition-state theory, at kT/h over the highest in free energy of the top and the two sides, with no tunnelling, diffusion or count of equivalent paths. Where two fragments meet, a constant is per site, and is to be multiplied by both coverages. The adsorbate's atoms vibrate harmonically on a rigid slab, with imaginary modes and those under 50 cm⁻¹ raised to that, which understates the entropy of what is loosely bound.", "°C": [200, 300, 400], "forward": {"rev-vdW-DF2_zero_point_change_to_the_top_eV": 0.0, "rev-vdW-DF2_prefactor_over_the_top_at_300_°C_per_s": "1.4e+13", "log10_rate_constant_per_s": {"rev-vdW-DF2": [0.7, 2.9, 4.4], "r²SCAN+rVV10": [-0.5, 1.9, 3.6], "optB88-vdW": [1.6, 3.6, 5.1], "RPBE": [0.3, 2.5, 4.2], "range": [2.1, 1.7, 1.5], "range_without_RPBE": [2.1, 1.7, 1.5]}}, "backward": {"rev-vdW-DF2_zero_point_change_to_the_top_eV": -0.06, "rev-vdW-DF2_prefactor_over_the_top_at_300_°C_per_s": "2.6e+13", "log10_rate_constant_per_s": {"rev-vdW-DF2": [5.3, 6.8, 7.8], "r²SCAN+rVV10": [4.8, 6.4, 7.5], "optB88-vdW": [5.4, 6.9, 7.9], "RPBE": [5.1, 6.6, 7.7], "range": [0.6, 0.5, 0.4], "range_without_RPBE": [0.6, 0.5, 0.4]}}}, "in_rev-vdW-DF2": {"apart": {"Al(N(CH3)2)3*": "Al to 4 Al and 1 Ti; N to 1 Al (×2)", "Ti(CH3)Cl3*": "Ti to 4 Al and 1 Ti; C to 1 Al; Cl to 1 Al (×3)", "Al(N(CH3)2)3Cl*": "Al to 1 Al; N to 1 Al (×3)", "Ti(CH3)Cl2*": "Ti to 4 Al and 1 Ti; C to 1 Al; Cl to 1 Al (×2)"}, "along_the_path": {"before": {"eV_against_the_top_on_the_structures_mesh": -0.67, "parting_Ti29–Cl35_Å": 2.37, "forming_Al1–Cl35_Å": 3.68, "bonded": "Al to 2 Al and 1 Ti; N to 1 Al (×2); Ti to 4 Al and 1 Ti; C to 1 Al; Cl to 1 Al (×3)"}, "top": {"eV_against_the_top_on_the_structures_mesh": 0.0, "parting_Ti29–Cl35_Å": 2.93, "forming_Al1–Cl35_Å": 2.76, "bonded": "Al to 1 Al; N to 1 Al (×2); Ti to 4 Al and 1 Ti; C to 1 Al; Cl to 1 Al (×3)"}, "after": {"eV_against_the_top_on_the_structures_mesh": -0.62, "parting_Ti29–Cl35_Å": 4.59, "forming_Al1–Cl35_Å": 2.19, "bonded": "N to 1 Al (×2); Ti to 4 Al and 1 Ti; C to 1 Al; Cl to 1 Al (×2)"}}, "at_the_top": {"bonds_to_the_slab_Å": {"Al1–Al(s)": [3.12], "N15–Al(s)": [2.05], "N24–Al(s)": [2.1], "Ti29–Ti(s)": [2.68], "Ti29–Al(s)": [2.73, 2.91, 2.93, 2.95], "C30–Al(s)": [2.19], "Cl34–Al(s)": [2.45], "Cl35–Al(s)": [2.39], "Cl36–Al(s)": [2.38]}, "own_bonds_Å": {"Al1–N6": 1.81, "C2–N6": 1.45, "N6–C7": 1.46, "Al1–N15": 1.94, "C11–N15": 1.49, "N15–C16": 1.49, "Al1–N24": 1.91, "C20–N24": 1.49, "N24–C25": 1.49, "Ti29–C30": 2.29, "Ti29–Cl34": 2.4, "Al1–Cl35": 2.76, "Ti29–Cl35": 2.93, "Ti29–Cl36": 2.45}, "bader_charge_e": -2.23, "bader_charges_e": {"Al1": 2.32, "C2": 0.36, "N6": -1.39, "C7": 0.35, "C11": 0.26, "N15": -1.51, "C16": 0.27, "C20": 0.27, "N24": -1.51, "C25": 0.28, "Ti29": 1.12, "C30": -0.7, "Cl34": -0.76, "Cl35": -0.85, "Cl36": -0.77}, "work_function_eV": {"clean": 4.27, "with_it": 3.78}, "d_band_centre_of_the_bonded_atoms_when_clean_eV": 1.13, "largest_move_of_a_slab_atom_Å": 0.27, "wavenumbers_cm-1": "127i 55 62 64 65 78 88 96 107 113 118 134 138 141 155 162 165 174 189 192 200 202 206 212 220 224 236 245 249 253 263 266 282 287 310 316 330 348 373 392 396 434 469 530 554 579 632 633 863 879 969 993 1006 1054 1065 1069 1075 1078 1088 1123 1130 1135 1142 1189 1192 1202 1252 1351 1374 1382 1391 1395 1401 1405 1410 1412 1419 1423 1424 1431 1434 1436 1447 1450 1453 1456 1470 2820 2836 2859 2871 2882 2884 2893 2903 2909 2943 2954 2956 2961 2964 2994 3004 3007 3010 3027 3043 3045", "structure_Å": "Al1 0.00 0.00 2.80; C2 0.58 -0.43 5.59; H3 0.01 -0.24 6.53; H4 1.66 -0.32 5.84; H5 0.40 -1.48 5.33; N6 0.15 0.47 4.54; C7 0.30 1.85 4.98; H8 -0.35 2.06 5.85; H9 1.35 2.08 5.28; H10 0.04 2.56 4.19; C11 -2.78 -0.57 2.96; H12 -3.81 -0.23 2.77; H13 -2.60 -0.56 4.05; H14 -2.70 -1.59 2.58; N15 -1.83 0.34 2.25; C16 -2.19 1.72 2.68; H17 -3.22 1.96 2.36; H18 -2.14 1.81 3.77; H19 -1.53 2.46 2.21; C20 1.97 -1.98 2.77; H21 2.63 -1.24 2.31; H22 2.06 -1.91 3.87; H23 2.31 -2.99 2.47; N24 0.57 -1.76 2.33; C25 -0.25 -2.89 2.84; H26 0.22 -3.84 2.53; H27 -1.25 -2.87 2.41; H28 -0.32 -2.88 3.95; Ti29 4.97 2.22 1.49; C30 5.28 0.10 2.29; H31 4.89 0.71 3.14; H32 4.75 -0.86 2.41; H33 6.35 -0.08 2.48; Cl34 4.36 4.35 2.43; Cl35 2.30 1.48 2.43; Cl36 7.21 2.63 2.40; Al(s) 0.40 -1.73 0.23; Al(s) -1.93 0.02 0.23; Ti(s) 4.96 2.31 -1.19; Al(s) 2.56 1.42 0.05; Al(s) 5.04 4.84 0.13; Al(s) 4.94 -0.16 0.15; Al(s) 7.34 3.23 0.09"}}, "notes": ["Whatever has over nine atoms other than H is in a wider cell than the rest. Each energy is taken against its own cell's clean slab."], "doubts": ["Some of these results are doubtful; see the notes after them."], "notes_on_the_results": {"doubts": ["Ti(CH3)Cl2* has a moment, but r²SCAN+rVV10 would make the whole slab a magnet. So that method ran without spin, and its energy includes rev-vdW-DF2's change with spin, of -0.01 eV.", "Ti(CH3)Cl2* has a moment in RPBE that differs from rev-vdW-DF2's by over 2 μB, so that energy may include the slab's own magnetism."]}, "run_times": ["a search for a fragment's poses with the learned potential PET-MAD (140 atoms): 1,381 s on 16 vCPUs (AMD EPYC).", "a search for a step's saddles with the learned potential PET-MAD (148 atoms): 2,901 s on 16 vCPUs (Intel Xeon).", "rev-vdW-DF2 search for a saddle and its ends in our DFT code, with the learned potential PET-MAD choosing the steps, 2 runs (148 atoms): 1,696 to 2,244 s each on 16 vCPUs (AMD EPYC, Intel Xeon).", "rev-vdW-DF2 relaxation of a slab in our DFT code (112 atoms): 58 s on 16 vCPUs (AMD EPYC).", "rev-vdW-DF2 single point on a slab in our DFT code, with a search for lower electronic states, 3 runs (112 to 148 atoms): 32 to 897 s each on 16 vCPUs (AMD EPYC, Intel Xeon).", "r²SCAN+rVV10 single point on a slab in our DFT code, with a search for lower electronic states, 2 runs (112 to 148 atoms): 96 to 184 s each on 16 vCPUs (AMD EPYC, Intel Xeon).", "optB88-vdW single point on a slab in our DFT code, with a search for lower electronic states, 2 runs (112 to 148 atoms): 53 to 56 s each on 16 vCPUs (AMD EPYC).", "RPBE single point on a slab in our DFT code, with a search for lower electronic states, 2 runs (112 to 148 atoms): 35 to 93 s each on 16 vCPUs (AMD EPYC).", "searches for saddles and their ends with a learned potential, and not DFT (148 atoms): 13 s on one shared H100.", "rev-vdW-DF2 force constants of an adsorbate by finite differences in our DFT code, 6 runs (148 atoms): 965 to 2,923 s each on 16 vCPUs (AMD EPYC, Intel Xeon)."]}